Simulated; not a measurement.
{"formula": "Ti5Ga2As", "space_group": "Amm2", "property": "relaxed structure and formation energy", "method": {"name": "r²SCAN", "program": "dft", "known_error": "On alloys and other crystals with few anions or none in our tests, it missed measured formation enthalpies by 0.05 eV per atom and volumes by 1.5% on average. Its competing phases and elements may have used any of our builds. Put on one zero, their energies agreed within 0.13 meV per atom in nine of ten, but about one magnetic run in fifty ended in another state."}, "notes": ["A learned potential took the relaxation's first steps, and DFT finished it. No distortion of lower symmetry was looked for, except any that an order of spins or orbitals brings, so the crystal may be unstable against one.", "The hull is built from a list of measured and predicted phases of these elements, in the same method. Most of those were relaxed by a learned potential and then loosely by DFT, which in a few left the potential's cell as it was.", "In our tests the cohesive energies of 22 transition metals missed by 0.4 eV per atom on average, and a compound carries its elements' errors in proportion.", "The states at the Fermi level are averaged over about 0.1 eV.", "A label such as Ti1 counts that element's sites, in the structure's order.", "Our list of phases has no other structure of this formula, so none was compared."], "structure": {"cell": {"a": 5.213, "b": 13.081, "c": 7.558}, "sites": [["Ti", "2a", 0, 0, 0], ["Ti", "2b", 0.5, 0, 0.485], ["Ti", "4d", 0, 0.1239, 0.3672], ["Ti", "4e", 0.5, 0.1227, 0.1184], ["Ti", "8f", 0.2493, 0.1681, 0.7402], ["Ga", "2a", 0, 0, 0.6366], ["Ga", "2b", 0.5, 0, 0.8484], ["Ga", "4d", 0, 0.1934, 0.0467], ["As", "4e", 0.5, 0.194, 0.4359]], "relaxed_in": "r²SCAN", "before_relaxation": {"source": "a guess, made by putting other elements into another crystal's structure, and relaxing or resizing it with learned potentials", "space_group": "Amm2", "cell": {"a": 5.263, "b": 13.073, "c": 7.545}, "sites": [["Ti", "2a", 0, 0, 0], ["Ti", "2b", 0.5, 0, 0.486], ["Ti", "4d", 0, 0.1237, 0.3681], ["Ti", "4e", 0.5, 0.1217, 0.1183], ["Ti", "8f", 0.2498, 0.1677, 0.7417], ["Ga", "2a", 0, 0, 0.6373], ["Ga", "2b", 0.5, 0, 0.848], ["Ga", "4d", 0, 0.1934, 0.0482], ["As", "4e", 0.5, 0.1952, 0.4379]]}}, "values": {"formation_energy_eV_per_atom": -0.68, "energy_above_hull_meV_per_atom": 0, "cohesive_energy_eV_per_atom": 4.68, "band_gap_eV": 0.0, "states_at_fermi_level_per_eV_per_atom": 0.58, "unenhanced_sommerfeld_coefficient_mJ_per_K2_per_mol_of_atoms": 1.38, "density_g_per_cm3": 5.85, "volume_Å3_per_atom": 16.1, "magnetic_order": "none", "dimensions_of_bonding": 3, "is_polar": true, "nearest_neighbours_Å": {"Ti–Ga": 2.55, "Ti–As": 2.57, "Ti–Ti": 2.6}, "neighbours": {"Ti1": "5 Ga (2 at 2.55, 1 at 2.75 and 2 at 2.85 Å) and 10 Ti (4 at 3.19, 2 at 3.21 and 4 at 3.22 Å)", "Ti2": "2 As at 2.57 Å, 3 Ga (1 at 2.75 and 2 at 2.85 Å) and 10 Ti at 3.20 Å", "Ti3": "3 Ga (1 at 2.59, 1 at 2.60 and 1 at 2.75 Å), 2 As at 2.81 Å and 10 Ti at 3.16 to 3.24 Å", "Ti4": "2 As at 2.57 and 2.77 Å, 3 Ga (1 at 2.60 and 2 at 2.82 Å) and 10 Ti at 3.17 to 3.21 Å", "Ti5": "8 Ti (2 at 2.60 to 2.61 and 6 at 3.16 to 3.22 Å), 4 Ga (2 at 2.67, 1 at 2.68 and 1 at 2.69 Å) and 2 As at 2.67 Å", "Ga1 and Ga2": "9 Ti at 2.60 to 2.85 Å and 2 Ga at 3.06 Å", "Ga3": "9 Ti at 2.55 to 2.82 Å and 2 As at 3.11 Å", "As": "9 Ti at 2.57 to 2.81 Å and 2 Ga at 3.11 Å"}, "lowest_mixture_of_other_formulas": [{"formula": "Ti5Ga3", "space_group": "I4/mcm", "share_of_atoms": 0.5, "formation_energy_eV_per_atom": -0.507, "structure_is_from": "the Materials Project"}, {"formula": "Ti5GaAs2", "space_group": "I4/mcm", "share_of_atoms": 0.5, "formation_energy_eV_per_atom": -0.851, "structure_is_by_analogy": true}], "energy_above_that_mixture_meV_per_atom": -1}, "notes_on_the_results": {"notes": ["The formation energy is relative to ω-Ti (lower in r²SCAN than its usual form), α-Ga and black As (not its usual form).", "The relaxed crystal is itself among the listed phases, one built by analogy with a form of Er₅Ga₂As.", "No lower state came from starting with parallel or opposed spins."]}, "run_times": {"relaxation_and_ground_state": ["The learned potential PET-MAD, first guess at the structure, which DFT may not use (16 atoms): 15 s on 4 vCPUs (AMD EPYC).", "r²SCAN single point, 3 runs (16 atoms): from 19 s (120 k-points, light settings) to 38 s (45 k-points, spin-polarised) on 4 vCPUs (AMD EPYC), summing to 79 s.", "r²SCAN single point, 9 runs: from 10 s (16 atoms, 120 k-points, spin-polarised, light settings) to 60 s (32 atoms, 72 k-points, spin-polarised, light settings) on 16 vCPUs (AMD EPYC), summing to 4.0 min.", "r²SCAN relaxation (16 atoms, 175 k-points, 5 steps): 20 s on 16 vCPUs (AMD EPYC).", "r²SCAN single point with band energies (16 atoms, 168 k-points, bands at 166 k-points): 29 s on 16 vCPUs (AMD EPYC).", "Together these used 83 vCPU-minutes."]}}